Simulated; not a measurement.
{"formula": "CaIn2Ga4", "space_group": "Cmcm", "property": "plasma frequency and Fermi velocity", "method": {"name": "r²SCAN", "program": "The DFT code and BoltzTraP2 26.3.1", "known_error": "In our tests on 28 metals, its plasma frequencies missed the measured ones by 13% in the median and were mostly too high, most of all in the magnets Fe and FeSn, at 1.7 and 2.6 times the measured."}, "notes": ["BoltzTraP2 interpolated the bands from 10630 irreducible k-points. The sums over the Fermi surface are at 300 K, without spin–orbit coupling. The plasma frequency is Drude's, unscreened. All electrons are taken to have one mean free path λ, which isn't calculated. Correlations that make electrons heavier are left out."], "caution": "Some of these results are doubtful; see the notes after them.", "values": {"plasma_frequency_eV": 4.7, "rms_fermi_velocity_1e5_m_per_s": 8.11, "resistivity_times_mean_free_path_1e-16_ohm_m2": 19.6, "lowest_plasma_frequency_eV": 2.42, "highest_plasma_frequency_eV": 5.52, "resistivity_times_mean_free_path_along_best_axis_1e-16_ohm_m2": 14.5, "resistivity_times_mean_free_path_along_worst_axis_1e-16_ohm_m2": 60.5}, "structure": {"cell": {"a": 15.991, "b": 6.208, "c": 6.292}, "sites": [["Ca", "4c", 0, 0.2496, 0.25], ["In", "8e", 0.1768, 0, 0], ["Ga", "8e", 0.342, 0, 0], ["Ga", "8g", 0.0762, 0.7415, 0.25]], "relaxed_in": "r²SCAN", "starting_structure": "a calculated one from the Alexandria database"}, "ground_state": {"method": "r²SCAN", "program": "dft", "energy_above_hull_meV_per_atom": 33, "magnetic_order": "none"}, "notes_on_the_results": {"notes": ["The plasma frequency is 5.52 eV along c, 5.46 along b and 2.42 along a, with a root mean square of 4.70. On their own k-mesh, these sums have 0.29 states per eV and atom at the Fermi level.", "The resistivity times λ is 14.5 × 10⁻¹⁶ Ω m² along c, 14.9 along b and 60.5 along a, with a harmonic mean of 19.6.", "These figures aren't quite converged: between the two densest k-meshes that were used, the lowest, the middle and the highest plasma frequency differ by 0.03, 0.42 and 0.25 eV, and their root mean square by 6%.", "The remaining notes are on the crystal's structure and ground state.", "The crystal's relaxation began in space group C2/c with 14 atoms in the primitive cell, and ended within 0.03 Å of the higher symmetry of space group Cmcm."]}, "run_times": {"this_property": ["r²SCAN single point with band energies, 16 runs (14 atoms, 160 k-points): from 11 s (bands at 69 k-points) to 3.8 min (bands at 2,126 k-points) on 16 vCPUs, summing to 18 min.", "BoltzTraP2, band interpolation and Boltzmann transport, 4 runs (14 atoms, 6 bands): from 7 s (69 irreducible k-points) to 13 s (1,318 irreducible k-points) on 4 vCPUs (AMD EPYC), summing to 37 s.", "BoltzTraP2, band interpolation and Boltzmann transport, 2 runs (14 atoms, 6 bands): 36 s (3,736 irreducible k-points) and 4.5 min (10,630 irreducible k-points) on 32 vCPUs.", "Together these used 7.6 vCPU-hours."]}}